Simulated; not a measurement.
{"formula": "BiCuW2O8", "space_group": "P-1", "property": "self-trapping of a carrier as a small polaron", "of": {"carrier": "hole"}, "method": {"name": "r²SCAN supercell at one k-point, searched from several distortions in PBEsol, with the carrier's self-interaction avoided by taking its energy from an orbital of the distorted, neutral cell and its forces from a run with a twentieth of it", "program": "VASP 6.6.1, with our DFT code for the permittivities", "known_error": "In 34 cases in oxides and halides, of which only three were free holes, it agreed with measurement on whether a carrier traps itself."}, "notes": ["Only a few of the crystal's bonds and sites were distorted, so a trap elsewhere isn't ruled out.", "The values leave out spin–orbit coupling.", "The remaining notes are on the crystal's structure and ground state.", "A measured crystal that otherwise matches it is reported with a distortion to a lower symmetry, which the calculated one lacks.", "r²SCAN binds monovalent Cu in oxides too weakly against divalent Cu and the metal, by about 0.1 eV for each Cu atom in our test against measurement. So it makes Cu₂O unstable against CuO and Cu, though the real one is stable.", "r²SCAN puts Cu's and Ag's filled d levels too high, so such a compound's gap is typically 0.8 to 1.5 eV too narrow, and can close.", "With spin–orbit coupling a gap in r²SCAN is usually too narrow, so it needn't be nearer the real one than the gap without."], "structure": {"cell": {"a": 5.01, "b": 6.052, "c": 6.161, "alpha": 109.45, "beta": 92.08, "gamma": 112.49}, "sites": [["Bi", "1a", 0, 0, 0], ["Cu", "1f", 0.5, 0, 0.5], ["W", "2i", 0.2443, 0.4767, 0.6667], ["O", "2i", 0.003, 0.254, 0.7759], ["O", "2i", 0.032, 0.6899, 0.6623], ["O", "2i", 0.4608, 0.2968, 0.5227], ["O", "2i", 0.4965, 0.7255, 0.9244]], "relaxed_in": "r²SCAN", "starting_structure": "a measured one from the Crystallography Open Database"}, "values": {"trapping_energy_eV": 0.0}, "ground_state": {"method": "r²SCAN", "program": "our DFT code", "energy_above_hull_meV_per_atom": 28, "magnetic_order": "none"}, "notes_on_the_results": {"notes": ["The supercell has 60 atoms, and its images lie 9.5 Å apart. In that cell, at one mean-value k-point, away from Γ, VASP relaxed seven starting distortions with PBEsol, in which none bound the hole, and then the likeliest of them with r²SCAN. In r²SCAN, at that k-point, the undistorted cell's highest filled orbital is 81% on Cu and 14% on O, counting only what lies within spheres about the atoms.", "No self-trapped hole was found. From the likeliest starting structure it spread too far to count as localised in both functionals, even when the forces that it exerts on the atoms were artificially increased. So the trapping energy is given as 0. A large polaron, wider than the cell, isn't ruled out.", "A starting distortion around a single atom was calculated for Cu, O and Bi, and for no other element. A lower state may have been missed, since the starting structures covered three of the eight sites of O.", "The remaining notes are on the crystal's structure and ground state.", "The crystal's relaxation began in space group P1 with 12 atoms in the primitive cell, and ended within 0.03 Å of the higher symmetry of space group P-1."]}, "run_times": {"this_property": ["Our DFT code, r²SCAN single point (12 atoms, 64 k-points): 11 s on 4 vCPUs (AMD EPYC).", "Our DFT code, r²SCAN single point (12 atoms, 240 k-points): 10 s on 16 vCPUs (AMD EPYC).", "Our DFT code, r²SCAN DFPT Γ-point phonons, permittivity and Born charges with their ground state (12 atoms, 150 k-points, further k-points of its own for the field's response): 81 s on 16 vCPUs (AMD EPYC).", "pydefect, finite-size charge corrections, 2 runs: 4 s each on 4 vCPUs (Intel Xeon)."]}}